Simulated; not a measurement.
{"formula": "Ca2LaCo4Ga2", "space_group": "C2/m", "property": "magnetic moments under pressure", "method": {"name": "r²SCAN, from cells of slightly less and more volume with the shape and atoms relaxed, at 0 K", "program": "dft", "known_error": "In our tests of r²SCAN on three strongly magnetic metals, the net moment's fall with pressure was within 12% of the measured one in two of them, but three times too small in YFe₂, and in 29 crystals whose d ln m/d ln V was 1 or more, another meta-GGA found no magnetic order in half, and typically differed by a factor of two in the rest."}, "notes": ["The remaining notes are on the crystal's structure and ground state.", "r²SCAN puts the magnetic metals Cr, Fe and Co too low in energy beside many of their compounds, so one that has been made can seem unstable, most of all where that element is among its competing phases.", "r²SCAN can give a metal moments that are too large, or that the real one lacks, and can choose the wrong order."], "structure": {"cell": {"a": 10.516, "b": 4.245, "c": 8.034, "beta": 104.36}, "sites": [["Ca", "4i", 0.3692, 0, 0.6133], ["La", "2a", 0, 0, 0], ["Co", "4i", 0.0787, 0, 0.6378], ["Co", "4i", 0.2373, 0, 0.9201], ["Ga", "4i", 0.333, 0, 0.2284]], "relaxed_in": "r²SCAN", "starting_structure": "a calculated one from the Open Quantum Materials Database"}, "values": {"log_moment_slope_with_log_volume": 1.27, "hydrostatic_bulk_modulus_GPa": 66.6}, "ground_state": {"method": "r²SCAN", "program": "dft", "energy_above_hull_meV_per_atom": 139, "magnetic_order": "ferromagnetic"}, "notes_on_the_results": {"notes": ["With 2% less and more volume (steps of 0.02 in ln V), and the shape and atoms relaxed, in the same magnetic order, the pressure changes by +1.39 and −1.27 GPa, which is a bulk modulus of 66.6 GPa. Each 1% of volume changes a by 0.48%, b by 0.26% and c by 0.29%, and the angles too.", "The integral of the spin density's size, which is 0.88 μB per atom, changes by −2.57% when squeezed and by +2.52% when stretched, so d ln m/d ln V is 1.27. The net moment changes by −0.083 and +0.082 μB per formula unit."]}, "run_times": {"this_property": ["r²SCAN relaxation in a fixed cell, 7 runs (9 atoms, 576 k-points, spin-polarised): from 27 s (2 steps) to 2.9 min (4 steps) on 16 vCPUs, summing to 9.0 min."]}}